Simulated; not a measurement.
{"formula": "KAmSiSe4", "space_group": "P2_1", "property": "refractive index and optical absorption", "method": {"name": "r²SCAN+rVV10 by independent particles, moved to HSE06's gap, without excitons, local fields, phonons or spin–orbit coupling", "program": "dft", "known_error": "We have no test on magnets, and in our tests on 54 other crystals with direct gaps over 1.2 eV, it missed the refractive index measured below the gap by 3% on average."}, "notes": ["Spin–orbit coupling, which is left out, splits a partly filled f shell, and may change the gap and this spectrum markedly.", "The onsets share the error of HSE06's gap. We have no test on such magnets, and in our tests on four magnetic dioxides of actinides HSE06 missed the measured gap by 0.3 eV on average.", "Coordinates of k are in the reciprocal axes of the conventional cell.", "The remaining notes are on the crystal's structure and ground state.", "Nearly all the compounds of Am from which the hull is built are copies of like elements' compounds, so a missing competing phase is likelier than usual.", "A partly filled 5f shell has several states in r²SCAN, and a calculation can end in one that is up to 0.1 eV per atom above the lowest, with another gap and another ranking of the magnetic orders. In our tests against measurement, r²SCAN bound trivalent americium too weakly, by about 0.8 eV for each Am atom, and tetravalent by 0.4. So it can make americium divalent where it really isn't.", "The ground state's moments on americium are the spins alone, without the orbital moments that spin–orbit coupling brings. In trivalent americium, the usual kind, the orbital moment cancels the spin, so americium may really have no moment.", "r²SCAN puts the filled 5f levels of americium too high and the empty ones too low, so the real gap may be much wider than r²SCAN's.", "The ground state's two gaps alone don't show whether spin–orbit coupling has inverted the bands.", "r²SCAN+rVV10 can choose the wrong magnetic order, or give one to a crystal that really has none."], "caution": "Some of these results are doubtful; see the notes after them.", "values": {"refractive_index_at_long_wavelengths": 2.38, "electronic_permittivity": 5.66, "refractive_index_at_589_nm": 2.26, "refractive_index_at_589_nm_by_polarisation": {"along b": 2.21, "at 30° from a": 2.28, "at 47° from c": 2.31}, "birefringence_at_long_wavelengths": 0.201, "birefringence_at_589_nm": 0.107, "abbe_number": null, "onset_of_direct_absorption_at_1_per_μm_eV": 1.62, "onset_above_band_gap_eV": 0.11, "onset_of_direct_absorption_at_10_per_μm_eV": 1.84, "direct_absorption_at_589_nm_per_μm": 13, "efficiency_of_an_ideal_solar_cell_0.5_μm_thick_by_direct_absorption_percent": 27.9}, "structure": {"cell": {"a": 6.765, "b": 6.986, "c": 8.773, "beta": 107.82}, "sites": [["K", "2a", 0.2422, 0, 0.4374], ["Am", "2a", 0.2639, 0.0221, 0.9436], ["Si", "2a", 0.2861, 0.4735, 0.1827], ["Se", "2a", 0.0801, 0.4237, 0.9276], ["Se", "2a", 0.0907, 0.4665, 0.3488], ["Se", "2a", 0.4686, 0.7392, 0.7683], ["Se", "2a", 0.4774, 0.7459, 0.2139]], "relaxed_in": "r²SCAN+rVV10", "starting_structure": "a guess, made by putting other elements into another crystal's structure, with its cell estimated from like compounds, by learned potentials and a fit to DFT's volumes"}, "ground_state": {"method": "r²SCAN+rVV10", "program": "dft", "energy_above_hull_meV_per_atom": 0, "magnetic_order": "ferromagnetic", "kind_of_order_is_decided_in_this_method": false}, "notes_on_the_results": {"notes": ["Every transition is moved up by 1.27 eV, which makes the least direct gap 1.53 eV, as in HSE06. The band gap in HSE06 is 1.51 eV, and without phonons nothing is absorbed between the two.", "The transition across r²SCAN+rVV10's least direct gap, at the zone-boundary point k = (0, 0, 0.5), is forbidden or nearly so: its Kane energy 2|p|²/m is under 0.01 eV. The first transition at that point whose mean Kane energy is 1 eV or more lies 3.05 eV higher.", "The polarisations' onsets lie close together: their spread, from where one reaches 1 per μm to where all do, is 0.04 eV.", "Up to 9 eV, the mean ε₂, smoothed by 0.1 eV, has peaks of 2.9 at 2.0 eV, 1.5 at 3.0 eV and 8.4 at 8.1 eV.", "Light of 589 nm lies above the direct gap, so the index there is the real part of a complex one, which we haven't tested and which can change fast with the wavelength. The mean index doesn't rise from 656 nm to 486, where it is 2.67 and 2.43, so it has no Abbe number.", "Sunlight (AM1.5G) offers 28.7 mA/cm² above the band gap of 1.51 eV, of which a film 500 nm thick on a mirror, with no reflection at its front, absorbs 25.1. With only the radiative loss of a perfect absorber with that gap, a film's efficiency would be 27.9%. That is as uncertain as the absorption near the edge.", "The shift exceeds the gap that it corrects, so the strength of the absorption near the edge is uncertain. Where that absorption is strong, the index is uncertain too, even at long wavelengths. In a magnet one shift for all transitions is crude, and those within an ion's own shell, which colour many such crystals, are missing. With Am, spin–orbit coupling could lower the edge by anything from almost nothing to about 1.2 eV, and no value from this spectrum is corrected for that. If p, d or f levels of Am form a band edge, spin–orbit coupling mixes them, which can brighten a weak or forbidden transition, though not one that parity forbids. r²SCAN+rVV10 misplaces the f levels of Am, so the transitions from or to them are unreliable.", "The remaining notes are on the crystal's structure and ground state.", "The magnetic order is undecided, since the lowest states are too close to rank with confidence.", "The gap depends on the order: in r²SCAN+rVV10 and on the same k-points, another state, with opposed spins and no net moment, has a gap that is 0.05 eV wider."]}, "run_times": {"this_property": ["HSE06 single point with band energies, 2 runs (14 atoms, 3×3×3 k-mesh, bands at 9 k-points, spin-polarised): 12 to 19 min each on 16 vCPUs (Intel Xeon).", "PBEsol+U single point, 2 runs (14 atoms, 12 k-points, spin-polarised): 32 to 53 s each on 4 vCPUs (Intel Xeon).", "PBEsol+U search for the lowest filling of the orbitals (14 atoms, 12 k-points, spin-polarised, light settings): 2.4 min on 4 vCPUs (Intel Xeon).", "r²SCAN+rVV10 single point with independent-particle optics, 2 runs (14 atoms, 120 k-points, spin-polarised): 4.1 min (1 k-point for the optics, 43 empty bands) and 25 min (95 empty bands, k·p interpolation between the k-points) on 16 vCPUs (Intel Xeon).", "Together these used 16 vCPU-hours."]}}